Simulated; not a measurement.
{"series": "Films of NbC (space group Fm-3m) with diffuse faces", "what_changes": "the face and the current's direction", "about": "These values are gathered from the members' own records, and the series may have further members that aren't given here. A pair of members is compared in the methods that have both. The methods disagree on it if two put it in opposite orders, each by more than any stated margin, and it's otherwise too close to tell if one is within that margin. Signs are counted likewise. A percentage is null where the mean size is within the margin. Agreement between methods doesn't show that they're right.", "quantities": [{"quantity": "the resistivity at 10 nm and 295 K, in µΩ cm", "methods_and_checks": ["Plane-wave PAW DFT, on perfect crystals, each at its functional's own 0 K lattice. Each film or square line is a flawless single crystal at 295 K, with the bulk's bands, and with walls that are assumed to scatter every electron diffusely. Grain boundaries, liners, surface states and confinement are left out, so the narrowest widths only show that model's limit. It's solved in the relaxation-time approximation, in which each state takes the transport time of the nearest patch of the Fermi surface in the bulk's full Boltzmann solution for scattering by phonons. A mean is over 192 evenly spread orientations, as for long grains in series. This model passed its lab check on elemental metals' films. With diffuse faces the main method differed from 16 measured rises in resistivity of thin single-crystal films, of 6 elemental metals and nearly all from one laboratory, by 39% on average (12 too low), where our limit for passing is 50%, and gave about half of the one magnet's. It differed from 12 less certain values by a factor of 1.5 on average. An earlier study of this model missed a stricter limit on more films. Lines are unchecked. No compound has a firm check. The indices count a conventional cell whose a, b and c are 4.48, 4.48 and 4.48 Å."], "members": [{"member": "(001), with the current along [110]", "r²SCAN": 26.6, "PBEsol": 20.0, "RPBE": 24.6, "r²SCAN with spin–orbit coupling": 26.7}, {"member": "(001), with the current at right angles to [110]", "r²SCAN": 26.6, "PBEsol": 20.0, "RPBE": 24.6, "r²SCAN with spin–orbit coupling": 26.7}, {"member": "(110), with the current along [1-10]", "r²SCAN": 28.8, "PBEsol": 22.3, "RPBE": 26.9, "r²SCAN with spin–orbit coupling": 28.9}, {"member": "(110), with the current at right angles to [1-10]", "r²SCAN": 26.8, "PBEsol": 20.2, "RPBE": 24.8, "r²SCAN with spin–orbit coupling": 26.9}, {"member": "(111), with the current along [10-1]", "r²SCAN": 28.3, "PBEsol": 21.7, "RPBE": 26.3, "r²SCAN with spin–orbit coupling": 28.4}, {"member": "(111), with the current at right angles to [10-1]", "r²SCAN": 28.3, "PBEsol": 21.7, "RPBE": 26.3, "r²SCAN with spin–orbit coupling": 28.4}], "agreement": {"margin": 0.3, "all methods": {"on_each_member's_sign": {"agree": 6, "disagree": 0}, "on_each_pair's_order": {"agree": 11, "disagree": 0, "too_close_to_tell": 4}}, "PBEsol against r²SCAN": {"on_each_member's_sign": {"agree": 6, "disagree": 0}, "on_each_pair's_order": {"agree": 11, "disagree": 0, "too_close_to_tell": 4}, "mean_difference": -6.58, "mean_absolute_difference_as_percent_of_the_mean_size": 23.9, "mean_absolute_difference_in_changes_between_members_as_percent_of_their_mean_size": 2.8}, "RPBE against r²SCAN": {"on_each_member's_sign": {"agree": 6, "disagree": 0}, "on_each_pair's_order": {"agree": 11, "disagree": 0, "too_close_to_tell": 4}, "mean_difference": -1.98, "mean_absolute_difference_as_percent_of_the_mean_size": 7.2, "mean_absolute_difference_in_changes_between_members_as_percent_of_their_mean_size": 2.8}, "r²SCAN with spin–orbit coupling against r²SCAN": {"on_each_member's_sign": {"agree": 6, "disagree": 0}, "on_each_pair's_order": {"agree": 11, "disagree": 0, "too_close_to_tell": 4}, "mean_difference": 0.1, "mean_absolute_difference_as_percent_of_the_mean_size": 0.4, "mean_absolute_difference_in_changes_between_members_as_percent_of_their_mean_size": 0.0}}}]}